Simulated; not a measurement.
{"formula": "BaLaGa4", "space_group": "Immm", "property": "optical response and colour of a metal", "method": {"name": "r²SCAN", "program": "dft", "known_error": "In our tests on 21 metals, its reflectance near 633 nm missed the measured one by 4 percentage points in the median, but by 19 to 28 in copper, TiN and AuAl₂, and in an earlier test by 38 in VN."}, "notes": ["The spectrum is that of independent particles, without local fields or spin–orbit coupling. The free electrons' damping isn't calculated, but taken as 0.1 eV. The transitions between bands are smeared by 0.1 eV, and their lifetimes, which would smooth peaks and dips, are left out.", "A reflectance is a flat surface's at normal incidence, and the colour is that of its mirror reflection in daylight. They and ε are means over polarisations. The film is free-standing and has that mean ε, and the sunlight is AM1.5G. The sphere is far smaller than the wavelength, and a value for a range is a mean over photon energy. The dip is the lowest clear local minimum from 390 to 750 nm, and its place is only rough.", "r²SCAN misplaces the f levels of La, so the transitions from or to them are unreliable.", "The lowest plasmon is taken as the first energy at which ε₁ rises through zero with an ε₂ under 2, or under 5 if that zero is sharp. The strongest peak of energy loss can lie far higher. Over 8 eV ε₁ often grazes zero, so the plasmon can be many eV wide, and another zero could have counted. Its energy hasn't been tested against measurement."], "values": {"unscreened_plasma_energy_of_free_electrons_eV": 2.53, "least_unscreened_plasma_energy_over_polarisations_eV": 1.67, "polarisation_of_plasmon_and_onset": "along a", "lowest_plasmon_eV": 11.4, "interband_onset_eV": null, "reflectance_percent": {"450 nm": 46, "550 nm": 42, "633 nm": 40, "650 nm": 41}, "permittivity_at_633_nm": {"ε1": 4.1, "ε2": 12}, "dip_in_reflectance": {"wavelength_nm": 630, "reflectance_percent": 40}, "interband_ε2": {"0.5 eV": 37, "0.75 eV": 35, "1 eV": 23, "1.25 eV": 22, "1.5 eV": 19, "2 eV": 12, "3 eV": 11, "5 eV": 6.9}, "colour_CIELAB": {"L*": 71, "a*": -1, "b*": -4, "C*": 4}, "sunlight_absorbed_by_an_opaque_piece_percent": 52, "daylight_through_a_10_nm_film_percent": 32, "width_of_hyperbolic_range_eV": 0.0, "absorption_of_a_small_sphere_in_water_um2_per_um3": {"400 to 700 nm": 15, "700 to 1350 nm": 7.1}, "mean_interband_ε2_from_800_to_2500_nm": 27}, "structure": {"cell": {"a": 4.317, "b": 7.62, "c": 9.55}, "sites": [["Ba", "2a", 0, 0, 0], ["La", "2c", 0.5, 0.5, 0], ["Ga", "8l", 0, 0.333, 0.2369]], "relaxed_in": "r²SCAN", "starting_structure": "a calculated one from the Alexandria database"}, "ground_state": {"method": "r²SCAN", "program": "dft", "energy_above_hull_meV_per_atom": 47, "magnetic_order": "none"}, "notes_on_the_results": {"notes": ["The free electrons' plasma energy is 2.53 eV (3.0 along a, 2.8 along b and 1.7 along c). The plasmon is given for light polarised along a, where the crystal conducts best. That polarisation's ε₁ first rises through zero at 0.50 eV, but with an ε₂ of 44 that is too damped to count as a plasmon. The lowest zero that is sharp, or has little loss, is the plasmon at 11.40 eV.", "For light polarised along a, the ε₂ of the transitions between bands is already over 1 at 0.3 eV, the lowest energy that is looked at, so no onset is given. A clear window, in which it stays under 1 just above the plasmon, is looked for only where the plasmon lies under 5 eV.", "At 633 nm, by axis, ε is 3.7 + 13i along a, 2.6 + 15i along b and 5.9 + 8.0i along c. Depending on the polarisation, it reflects 42% along a, 47% along b and 32% along c, a contrast of 15 points.", "The absorption of a small sphere of it in water has no strong, clear peak between 0.5 and 5 eV, but rises to 73 μm² per μm³ by 5 eV. The sphere's plasmon needs ε₁ near −3.5 and a small ε₂.", "From 2.63 eV to 4.57 eV, ε₁ is negative for one polarisation and positive for another, and that is the widest of several such stretches. But to count as hyperbolic it has to be larger in size than ε₂ in both, and no such range is 0.05 eV wide. Within that stretch it comes nearest at 4.03 eV, where ε is −3.4 + 11i along a, −0.30 + 13i along b and 3.6 + 12i along c."]}, "run_times": {"this_property": ["r²SCAN single point with independent-particle optics (6 atoms, 360 k-points, 98 bands, k·p interpolation between the k-points): 75 s on 4 vCPUs (Intel Xeon)."]}}